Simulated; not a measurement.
{"material": "amorphous La₁O₁.₂₉N₀.₁₄ on AlGaAs₂", "family": "amorphous insulators on silicon, germanium and other cubic channels", "design": {"channel": "AlGaAs2", "host": "La", "guest": null, "share": 0.4, "nitrogen": 0.1}, "what": "one periodic stack of amorphous La₁O₁.₂₉N₀.₁₄ and AlGaAs₂(001), with two interfaces", "formula": "Al24Ga24La48As40N8O72", "method": "A stack is periodic, with two abrupt interfaces on AlGaAs₂(001), and has no native oxide, interlayer, hydrogen or fixed charge. Both of the channel's faces end in Al and Ga. The insulator has just enough extra anions to take the electrons of the faces' cut bonds. The channel is an unstrained, ordered cell of eight atoms, and not a random alloy. The insulator was melted and quenched between the faces by the learned potential PET-MAD, with every mass set to 25 u, under restraints that keep the channel whole, its back bonds free of anions, the anions apart and the film unpolarised. Then r²SCAN relaxed it for up to about eight steps at one k-point, with the channel's inner planes held, and lined up the two sides by the potentials at their atoms. The insulator's edges are medians over 6 cells of the glass alone, which PET-MAD quenched and r²SCAN relaxed. They are from PBE0 with 1/ε∞ of exact exchange, in one snapshot of PET-MAD's zero-point and 300 K vibrations. The channel's edges are HSE06's at r²SCAN's lattice, with the valence edge raised as spin–orbit coupling raises r²SCAN's. The code is our DFT code, but for the channel's lattice and spin–orbit shift and the glass's ε∞, which are VASP's.", "check_against_measurements": {"summary": "This method failed its check, against internal photoemission from one group on 12 channels and photoemission from seven groups on silicon. Between channels, a change in the insulator's conduction edge over the channel's valence edge was 0.68 eV off (root mean square), where 0.5 was allowed and predicting no change gives 0.70. A change of insulator was 0.69 eV off for electrons, against 0.64, and 0.87 for holes, against 0.92. Without silica, both were about twice as far off as predicting no change. Against internal photoemission, the conduction edges of insulators other than silica lay 0.5 eV too low on silicon, on average, and 0.5 eV too high on germanium. Barriers for holes were 0.7 eV too high on average, and Al₂O₃'s and HfO₂'s on silicon 0.9 to 2.3 eV too high. Nine of the alloy channels weren't compared, SiGe among them. The channel's gap, which the barrier for electrons subtracts, is unchecked, as are the density, the permittivity and the bonds.", "properties": {}}, "caveats": ["The potential feels no long-range field, and it sets where the ions near the interface end up, and so the interface's dipole. Melting eight pairs again in r²SCAN moved their mean barriers by up to 0.7 eV, and the standard errors leave that out.", "A stack has a gap if r²SCAN gives it over 0.3 eV at its one k-point. The others are averaged in, and the mean is unsound if they are the majority.", "By our own rule, a cell is partly crystallised if its cations' strongest Bragg peak is over half a perfect crystal's. Glassy ones have 0.15 to 0.4 of it, and some lie between.", "The hybrid's gaps of these glasses can miss those of real films by about 2 eV either way. Silica's is 9.9 eV against a measured 8.9 (Afanas'ev and Stesmans, 2000)."], "this_stack": {"electron_barrier_ev": 1.459, "hole_barrier_ev": 0.723, "r2scan_gap_at_one_k_point_ev": 1.674}, "mean_of_all_stacks": {"electron_barrier_ev": 1.019, "hole_barrier_ev": 1.164, "percent_with_a_gap": 100.0}, "partly_crystallised": false, "strongest_bragg_peak_of_the_cations": 0.27, "mean_atom_of_the_channel_faces": {"bonds_to_insulator_anions": 1.812, "bonds_to_insulator_cations": 0.0, "bonds_along_the_face": 0.0, "share_with_under_four_bonds": 0.188}, "largest_force_left_ev_angstrom": 0.607, "quench_ps": 13.8, "structure_from_learned_potential": {"lattice_angstrom": [[11.347, 0.0, 0.0], [0.0, 11.347, 0.0], [0.0, 0.0, 34.55]], "sites_fractional": [["Al", 0.9525, 0.9471, 0.4099], ["Ga", 0.2252, 0.2425, 0.3973], ["Al", 0.9721, 0.4534, 0.4151], ["Ga", 0.2577, 0.7501, 0.4033], ["Al", 0.546, 0.0589, 0.4277], ["Ga", 0.7548, 0.2652, 0.412], ["Al", 0.5354, 0.5312, 0.4214], ["Ga", 0.7376, 0.7463, 0.4042], ["As", 0.1107, 0.3818, 0.3648], ["As", 0.3829, 0.1211, 0.3745], ["As", 0.1196, 0.872, 0.369], ["As", 0.384, 0.6132, 0.3724], ["As", 0.6215, 0.3863, 0.3729], ["As", 0.8734, 0.1194, 0.3721], ["As", 0.6065, 0.8933, 0.3742], ["As", 0.8742, 0.6102, 0.3716], ["Al", 0.9915, 0.2409, 0.3276], ["Ga", 0.2516, 0.9995, 0.3283], ["Al", 0.9929, 0.7398, 0.329], ["Ga", 0.2522, 0.5024, 0.3274], ["Al", 0.5026, 0.2549, 0.3304], ["Ga", 0.745, 0.9984, 0.3303], ["Al", 0.4996, 0.7551, 0.3304], ["Ga", 0.7486, 0.498, 0.3287], ["As", 0.1246, 0.125, 0.2874], ["As", 0.3754, 0.375, 0.2874], ["As", 0.1246, 0.625, 0.2874], ["As", 0.3754, 0.875, 0.2874], ["As", 0.6246, 0.125, 0.2874], ["As", 0.8754, 0.375, 0.2874], ["As", 0.6246, 0.625, 0.2874], ["As", 0.8754, 0.875, 0.2874], ["Al", 0.0, 0.0, 0.2463], ["Ga", 0.25, 0.25, 0.2463], ["Al", 0.0, 0.5, 0.2463], ["Ga", 0.25, 0.75, 0.2463], ["Al", 0.5, 0.0, 0.2463], ["Ga", 0.75, 0.25, 0.2463], ["Al", 0.5, 0.5, 0.2463], ["Ga", 0.75, 0.75, 0.2463], ["As", 0.1246, 0.375, 0.2053], ["As", 0.3754, 0.125, 0.2053], ["As", 0.1246, 0.875, 0.2053], ["As", 0.3754, 0.625, 0.2053], ["As", 0.6246, 0.375, 0.2053], ["As", 0.8754, 0.125, 0.2053], ["As", 0.6246, 0.875, 0.2053], ["As", 0.8754, 0.625, 0.2053], ["Al", 0.0, 0.25, 0.1642], ["Ga", 0.25, 0.0, 0.1642], ["Al", 0.0, 0.75, 0.1642], ["Ga", 0.25, 0.5, 0.1642], ["Al", 0.5, 0.25, 0.1642], ["Ga", 0.75, 0.0, 0.1642], ["Al", 0.5, 0.75, 0.1642], ["Ga", 0.75, 0.5, 0.1642], ["As", 0.1246, 0.125, 0.1232], ["As", 0.3754, 0.375, 0.1232], ["As", 0.1246, 0.625, 0.1232], ["As", 0.3754, 0.875, 0.1232], ["As", 0.6246, 0.125, 0.1232], ["As", 0.8754, 0.375, 0.1232], ["As", 0.6246, 0.625, 0.1232], ["As", 0.8754, 0.875, 0.1232], ["Al", 0.0009, 0.999, 0.0815], ["Ga", 0.2524, 0.2473, 0.0836], ["Al", 0.9982, 0.5015, 0.0824], ["Ga", 0.2498, 0.7506, 0.0826], ["Al", 0.5032, 0.9994, 0.0815], ["Ga", 0.748, 0.2512, 0.0816], ["Al", 0.5026, 0.5018, 0.0818], ["Ga", 0.7506, 0.7503, 0.0818], ["As", 0.1212, 0.3714, 0.0411], ["As", 0.3799, 0.128, 0.0411], ["As", 0.1284, 0.8714, 0.0403], ["As", 0.3827, 0.639, 0.0387], ["As", 0.6271, 0.3796, 0.0401], ["As", 0.8751, 0.1256, 0.0403], ["As", 0.633, 0.8802, 0.0385], ["As", 0.877, 0.6251, 0.0404], ["Al", 0.0196, 0.224, 0.9995], ["Ga", 0.2379, 0.0182, 0.0032], ["Al", 0.9916, 0.756, 0.9991], ["Ga", 0.2892, 0.4658, 0.0152], ["Al", 0.4864, 0.2694, 0.9999], ["Ga", 0.7836, 0.9763, 0.9971], ["Al", 0.535, 0.7486, 0.9937], ["Ga", 0.7413, 0.5209, 0.9974], ["La", 0.5115, 0.8012, 0.8363], ["O", 0.4857, 0.9497, 0.5868], ["O", 0.8663, 0.9238, 0.6069], ["La", 0.2134, 0.2082, 0.926], ["O", 0.7925, 0.1321, 0.7173], ["O", 0.706, 0.6551, 0.8312], ["N", 0.4065, 0.719, 0.53], ["O", 0.4629, 0.9979, 0.4655], ["O", 0.0478, 0.1311, 0.6138], ["La", 0.0459, 0.9714, 0.5731], ["O", 0.3602, 0.6603, 0.8292], ["O", 0.33, 0.3476, 0.7065], ["La", 0.9648, 0.1661, 0.7539], ["La", 0.2649, 0.7645, 0.9418], ["La", 0.0251, 0.3425, 0.8481], ["La", 0.9696, 0.5074, 0.7329], ["O", 0.6937, 0.4444, 0.7777], ["N", 0.3714, 0.3046, 0.5234], ["O", 0.0292, 0.6856, 0.6627], ["La", 0.7359, 0.4881, 0.6445], ["La", 0.5818, 0.355, 0.5133], ["La", 0.7661, 0.2535, 0.9389], ["La", 0.3035, 0.9935, 0.7481], ["N", 0.1698, 0.1209, 0.7824], ["O", 0.0784, 0.8168, 0.8152], ["O", 0.255, 0.0422, 0.6808], ["La", 0.5159, 0.7893, 0.4822], ["O", 0.0771, 0.1225, 0.8854], ["O", 0.3128, 0.5777, 0.6259], ["O", 0.377, 0.8281, 0.6609], ["O", 0.8021, 0.2855, 0.6239], ["O", 0.6908, 0.6806, 0.6206], ["O", 0.0152, 0.3227, 0.5208], ["La", 0.983, 0.9595, 0.9232], ["O", 0.3757, 0.1485, 0.8934], ["O", 0.8096, 0.2546, 0.8716], ["O", 0.3788, 0.3733, 0.9826], ["La", 0.9051, 0.7094, 0.8416], ["O", 0.465, 0.4649, 0.4604], ["La", 0.0953, 0.603, 0.6058], ["O", 0.211, 0.9939, 0.5198], ["N", 0.1799, 0.7969, 0.5893], ["O", 0.9024, 0.8699, 0.9817], ["O", 0.615, 0.6237, 0.9839], ["O", 0.6192, 0.6569, 0.434], ["O", 0.1426, 0.3856, 0.6133], ["O", 0.8037, 0.576, 0.6971], ["La", 0.3441, 0.5468, 0.6932], ["O", 0.9709, 0.2904, 0.9573], ["La", 0.8661, 0.1018, 0.6574], ["La", 0.6676, 0.9971, 0.7482], ["O", 0.9015, 0.5209, 0.5906], ["La", 0.7662, 0.0569, 0.8473], ["N", 0.8432, 0.8469, 0.4292], ["La", 0.265, 0.4132, 0.4794], ["O", 0.7718, 0.8265, 0.722], ["O", 0.9236, 0.5112, 0.8707], ["O", 0.3774, 0.2002, 0.6106], ["La", 0.1948, 0.2296, 0.6597], ["O", 0.0656, 0.6785, 0.9627], ["O", 0.5833, 0.8251, 0.7799], ["N", 0.9257, 0.6599, 0.774], ["La", 0.2251, 0.3334, 0.7661], ["La", 0.5517, 0.3539, 0.7405], ["O", 0.5742, 0.9894, 0.8715], ["O", 0.3021, 0.9855, 0.9558], ["La", 0.3325, 0.4166, 0.5799], ["O", 0.1191, 0.1179, 0.9834], ["La", 0.6908, 0.9912, 0.5717], ["La", 0.2095, 0.7347, 0.52], ["La", 0.9451, 0.5064, 0.5025], ["La", 0.1647, 0.9816, 0.8405], ["La", 0.1648, 0.8531, 0.6669], ["N", 0.8743, 0.3479, 0.4409], ["O", 0.9525, 0.7085, 0.526], ["O", 0.3573, 0.5905, 0.9196], ["O", 0.1536, 0.3867, 0.8993], ["O", 0.1882, 0.8223, 0.7366], ["O", 0.402, 0.3238, 0.8001], ["La", 0.4526, 0.0121, 0.6554], ["La", 0.6893, 0.6528, 0.7566], ["O", 0.5931, 0.3755, 0.674], ["O", 0.7531, 0.0415, 0.9491], ["O", 0.4858, 0.0503, 0.7215], ["O", 0.0693, 0.5105, 0.4505], ["O", 0.5938, 0.1673, 0.5516], ["La", 0.5039, 0.0226, 0.9335], ["La", 0.4509, 0.1395, 0.8315], ["O", 0.1808, 0.5351, 0.7356], ["O", 0.5578, 0.2252, 0.9579], ["O", 0.6479, 0.1665, 0.4399], ["O", 0.6904, 0.8291, 0.523], ["La", 0.8421, 0.7795, 0.6612], ["O", 0.8769, 0.8957, 0.8743], ["La", 0.7517, 0.6508, 0.558], ["O", 0.6309, 0.1284, 0.8026], ["La", 0.5229, 0.4911, 0.94], ["O", 0.3617, 0.9512, 0.8174], ["O", 0.5019, 0.5488, 0.733], ["O", 0.1854, 0.2198, 0.4486], ["La", 0.39, 0.1051, 0.548], ["O", 0.6599, 0.0637, 0.6359], ["O", 0.864, 0.0024, 0.7897], ["La", 0.3383, 0.4804, 0.8588], ["La", 0.8778, 0.871, 0.4926], ["La", 0.9721, 0.1881, 0.4755], ["O", 0.7393, 0.4971, 0.5175], ["O", 0.9889, 0.3497, 0.781], ["La", 0.9682, 0.8552, 0.753], ["O", 0.147, 0.8624, 0.9004], ["O", 0.9013, 0.052, 0.5278], ["O", 0.9791, 0.9357, 0.6875], ["O", 0.5495, 0.4203, 0.5783], ["La", 0.97, 0.3131, 0.586], ["La", 0.9809, 0.4942, 0.9368], ["La", 0.5872, 0.2569, 0.6183], ["O", 0.0283, 0.9945, 0.4523], ["La", 0.4094, 0.751, 0.5979], ["O", 0.0339, 0.2545, 0.698], ["La", 0.7161, 0.4481, 0.8428], ["La", 0.242, 0.0059, 0.4564], ["N", 0.7745, 0.4593, 0.9486], ["La", 0.1979, 0.6699, 0.7878], ["O", 0.5437, 0.4387, 0.8778], ["O", 0.4742, 0.8142, 0.9536], ["O", 0.1946, 0.5296, 0.5337], ["O", 0.2856, 0.7958, 0.4532], ["O", 0.178, 0.4698, 0.8186]]}, "structure_after_r2scan": {"lattice_angstrom": [[11.347, 0.0, 0.0], [0.0, 11.347, 0.0], [0.0, 0.0, 34.55]], "sites_fractional": [["Al", 0.9533, 0.9396, 0.4111], ["Ga", 0.2268, 0.2385, 0.3958], ["Al", 0.9736, 0.4494, 0.417], ["Ga", 0.2573, 0.7466, 0.403], ["Al", 0.5462, 0.0571, 0.4253], ["Ga", 0.7561, 0.2615, 0.4101], ["Al", 0.5307, 0.5255, 0.4189], ["Ga", 0.7372, 0.7429, 0.4046], ["As", 0.1117, 0.3807, 0.365], ["As", 0.3855, 0.1205, 0.3728], ["As", 0.1185, 0.8686, 0.3686], ["As", 0.3833, 0.6133, 0.3706], ["As", 0.6231, 0.3836, 0.3714], ["As", 0.8745, 0.1136, 0.372], ["As", 0.6094, 0.8908, 0.3731], ["As", 0.8748, 0.6078, 0.3723], ["Al", 0.9911, 0.2397, 0.3282], ["Ga", 0.2508, 0.9983, 0.3286], ["Al", 0.9916, 0.7376, 0.3291], ["Ga", 0.2507, 0.5008, 0.3273], ["Al", 0.503, 0.255, 0.3298], ["Ga", 0.7457, 0.9973, 0.3298], ["Al", 0.4999, 0.7557, 0.3301], ["Ga", 0.7496, 0.4981, 0.3286], ["As", 0.1246, 0.125, 0.2874], ["As", 0.3754, 0.375, 0.2874], ["As", 0.1246, 0.625, 0.2874], ["As", 0.3754, 0.875, 0.2874], ["As", 0.6246, 0.125, 0.2874], ["As", 0.8754, 0.375, 0.2874], ["As", 0.6246, 0.625, 0.2874], ["As", 0.8754, 0.875, 0.2874], ["Al", 0.0, 0.0, 0.2463], ["Ga", 0.25, 0.25, 0.2463], ["Al", 0.0, 0.5, 0.2463], ["Ga", 0.25, 0.75, 0.2463], ["Al", 0.5, 0.0, 0.2463], ["Ga", 0.75, 0.25, 0.2463], ["Al", 0.5, 0.5, 0.2463], ["Ga", 0.75, 0.75, 0.2463], ["As", 0.1246, 0.375, 0.2053], ["As", 0.3754, 0.125, 0.2053], ["As", 0.1246, 0.875, 0.2053], ["As", 0.3754, 0.625, 0.2053], ["As", 0.6246, 0.375, 0.2053], ["As", 0.8754, 0.125, 0.2053], ["As", 0.6246, 0.875, 0.2053], ["As", 0.8754, 0.625, 0.2053], ["Al", 0.0, 0.25, 0.1642], ["Ga", 0.25, 0.0, 0.1642], ["Al", 0.0, 0.75, 0.1642], ["Ga", 0.25, 0.5, 0.1642], ["Al", 0.5, 0.25, 0.1642], ["Ga", 0.75, 0.0, 0.1642], ["Al", 0.5, 0.75, 0.1642], ["Ga", 0.75, 0.5, 0.1642], ["As", 0.1246, 0.125, 0.1232], ["As", 0.3754, 0.375, 0.1232], ["As", 0.1246, 0.625, 0.1232], ["As", 0.3754, 0.875, 0.1232], ["As", 0.6246, 0.125, 0.1232], ["As", 0.8754, 0.375, 0.1232], ["As", 0.6246, 0.625, 0.1232], ["As", 0.8754, 0.875, 0.1232], ["Al", 0.001, 0.9996, 0.0812], ["Ga", 0.2527, 0.2475, 0.0834], ["Al", 0.9981, 0.5018, 0.082], ["Ga", 0.2498, 0.7508, 0.0822], ["Al", 0.5031, 0.9996, 0.0811], ["Ga", 0.7477, 0.2516, 0.0815], ["Al", 0.502, 0.502, 0.0816], ["Ga", 0.7506, 0.7506, 0.0817], ["As", 0.1214, 0.3708, 0.0415], ["As", 0.3798, 0.1293, 0.041], ["As", 0.129, 0.8735, 0.0403], ["As", 0.3841, 0.6411, 0.0388], ["As", 0.6273, 0.3812, 0.0404], ["As", 0.8753, 0.1266, 0.0407], ["As", 0.634, 0.881, 0.0389], ["As", 0.877, 0.627, 0.0405], ["Al", 0.0188, 0.2255, 0.9994], ["Ga", 0.2374, 0.021, 0.0021], ["Al", 0.9921, 0.7591, 0.999], ["Ga", 0.2867, 0.4703, 0.0143], ["Al", 0.4854, 0.2723, 1.0], ["Ga", 0.7839, 0.9781, 0.9968], ["Al", 0.5354, 0.7513, 0.9935], ["Ga", 0.7399, 0.525, 0.9972], ["La", 0.517, 0.8044, 0.8348], ["O", 0.4918, 0.9494, 0.5864], ["O", 0.8714, 0.9239, 0.6059], ["La", 0.2179, 0.2134, 0.9263], ["O", 0.8092, 0.1376, 0.7146], ["O", 0.7013, 0.6627, 0.831], ["N", 0.4304, 0.6992, 0.5303], ["O", 0.4663, 0.9937, 0.463], ["O", 0.066, 0.1199, 0.6143], ["La", 0.0569, 0.9626, 0.5717], ["O", 0.3642, 0.6614, 0.8275], ["O", 0.3469, 0.3646, 0.7048], ["La", 0.9771, 0.1668, 0.7526], ["La", 0.2674, 0.7664, 0.9403], ["La", 0.0253, 0.3417, 0.8501], ["La", 0.968, 0.5008, 0.74], ["O", 0.6958, 0.4522, 0.7752], ["N", 0.3757, 0.2979, 0.5229], ["O", 0.0329, 0.696, 0.6558], ["La", 0.7783, 0.4773, 0.6447], ["La", 0.5801, 0.3365, 0.5043], ["La", 0.7666, 0.2585, 0.9381], ["La", 0.3147, 0.9936, 0.7484], ["N", 0.1806, 0.1234, 0.7818], ["O", 0.0785, 0.8243, 0.8148], ["O", 0.2647, 0.0502, 0.6806], ["La", 0.5218, 0.7864, 0.4805], ["O", 0.0794, 0.1313, 0.8849], ["O", 0.3192, 0.5797, 0.6253], ["O", 0.3802, 0.8304, 0.6624], ["O", 0.8252, 0.2754, 0.6191], ["O", 0.7152, 0.6582, 0.6184], ["O", 0.0349, 0.3155, 0.5156], ["La", 0.9874, 0.9671, 0.9234], ["O", 0.3756, 0.1552, 0.8913], ["O", 0.8114, 0.2613, 0.8717], ["O", 0.3764, 0.3747, 0.9833], ["La", 0.9029, 0.7166, 0.8428], ["O", 0.4595, 0.4498, 0.4556], ["La", 0.1012, 0.6005, 0.603], ["O", 0.2185, 0.0012, 0.5204], ["N", 0.1936, 0.7955, 0.5853], ["O", 0.9017, 0.8716, 0.9813], ["O", 0.6154, 0.6273, 0.9831], ["O", 0.6157, 0.6509, 0.4313], ["O", 0.1589, 0.3817, 0.6117], ["O", 0.823, 0.5761, 0.6978], ["La", 0.3447, 0.5714, 0.6936], ["O", 0.9705, 0.2947, 0.9579], ["La", 0.8711, 0.0941, 0.6541], ["La", 0.6767, 0.0081, 0.747], ["O", 0.924, 0.4972, 0.5816], ["La", 0.7701, 0.0646, 0.8463], ["N", 0.8413, 0.8434, 0.4302], ["La", 0.2519, 0.3962, 0.4807], ["O", 0.7743, 0.8324, 0.7197], ["O", 0.9248, 0.5188, 0.8716], ["O", 0.3974, 0.2026, 0.6122], ["La", 0.2141, 0.2419, 0.6613], ["O", 0.0684, 0.6807, 0.9635], ["O", 0.5849, 0.8362, 0.7776], ["N", 0.9246, 0.6641, 0.7764], ["La", 0.2313, 0.3397, 0.7637], ["La", 0.5548, 0.3629, 0.735], ["O", 0.5778, 0.9948, 0.871], ["O", 0.3027, 0.9949, 0.9546], ["La", 0.3495, 0.4242, 0.5785], ["O", 0.1158, 0.1181, 0.983], ["La", 0.6966, 0.9833, 0.5698], ["La", 0.2201, 0.719, 0.5173], ["La", 0.9419, 0.5069, 0.5072], ["La", 0.1676, 0.989, 0.8397], ["La", 0.167, 0.8638, 0.6673], ["N", 0.8753, 0.3393, 0.4385], ["O", 0.9957, 0.707, 0.5211], ["O", 0.3638, 0.5951, 0.9183], ["O", 0.159, 0.3922, 0.9003], ["O", 0.1916, 0.8261, 0.7352], ["O", 0.4098, 0.3277, 0.7966], ["La", 0.4618, 0.0178, 0.6562], ["La", 0.6909, 0.6608, 0.755], ["O", 0.6238, 0.3708, 0.6691], ["O", 0.7496, 0.0477, 0.9501], ["O", 0.4938, 0.0655, 0.7212], ["O", 0.0684, 0.5065, 0.4522], ["O", 0.6021, 0.162, 0.5476], ["La", 0.506, 0.0287, 0.9319], ["La", 0.4538, 0.1457, 0.8291], ["O", 0.1811, 0.5445, 0.736], ["O", 0.5559, 0.2305, 0.9578], ["O", 0.6427, 0.1694, 0.4382], ["O", 0.6929, 0.8131, 0.5224], ["La", 0.8459, 0.7771, 0.6594], ["O", 0.8806, 0.9061, 0.8744], ["La", 0.6715, 0.6124, 0.5559], ["O", 0.6354, 0.134, 0.8013], ["La", 0.5247, 0.4903, 0.9389], ["O", 0.3631, 0.9524, 0.8171], ["O", 0.514, 0.5608, 0.7267], ["O", 0.1816, 0.2093, 0.4457], ["La", 0.3937, 0.1045, 0.5505], ["O", 0.6671, 0.0661, 0.633], ["O", 0.8668, 0.0074, 0.7886], ["La", 0.3412, 0.4825, 0.8573], ["La", 0.8821, 0.8532, 0.4949], ["La", 0.9688, 0.1784, 0.4747], ["O", 0.7363, 0.4863, 0.5108], ["O", 0.9709, 0.34, 0.7861], ["La", 0.9693, 0.8576, 0.7528], ["O", 0.1467, 0.8653, 0.9008], ["O", 0.9051, 0.0415, 0.5267], ["O", 0.9853, 0.9392, 0.6874], ["O", 0.5663, 0.432, 0.5709], ["La", 0.9976, 0.2978, 0.5822], ["La", 0.9812, 0.4998, 0.9364], ["La", 0.6087, 0.261, 0.6127], ["O", 0.0324, 0.9857, 0.4522], ["La", 0.4001, 0.7602, 0.5982], ["O", 0.0732, 0.2873, 0.7071], ["La", 0.7166, 0.4519, 0.8399], ["La", 0.2467, 0.0044, 0.4578], ["N", 0.7732, 0.4632, 0.9488], ["La", 0.1968, 0.6752, 0.7886], ["O", 0.5456, 0.4371, 0.8771], ["O", 0.4741, 0.8222, 0.9547], ["O", 0.2058, 0.5209, 0.5348], ["O", 0.2913, 0.7911, 0.4521], ["O", 0.1786, 0.4692, 0.8172]]}, "definitions": "The barrier for holes is the channel's valence edge less the insulator's, and that for electrons is the insulator's conduction edge less the channel's. By our own rule, the glass's valence edge passes over one filled level for every 20 anions, which in oxides usually puts it 0.2 to 0.7 eV under the highest, and with nitrogen can put it further. Its conduction edge passes over up to as many empty levels that are spread over fewer than ten atoms.", "run_times": ["r²SCAN and HSE06 on the channel's crystal in our DFT code (8 atoms): 41 s on 16 vCPUs (AMD EPYC).", "melt, quench and vibrations of the glass with PET-MAD, 6 runs (90 atoms): 1,530 to 3,086 s each on 4 vCPUs (AMD EPYC).", "r²SCAN relaxation of the glass in our DFT code, 6 runs (90 atoms): 169 to 448 s each on 16 vCPUs (AMD EPYC, Intel Xeon).", "levels of the glass in our DFT code, once with HSE06 and twice with dielectric-dependent PBE0, 6 runs (90 atoms): 265 to 980 s each on 16 vCPUs (AMD EPYC, Intel Xeon).", "melt and quench of the insulator on the channel with PET-MAD, 10 runs (216 atoms): 424 to 1,223 s each on 16 vCPUs (AMD EPYC, Intel Xeon).", "r²SCAN relaxation of the stack in our DFT code, 10 runs (216 atoms): 259 to 570 s each on 16 vCPUs (AMD EPYC, Intel Xeon)."]}